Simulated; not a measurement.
{"material": "W(110) on KBr(110) (rock salt structure)", "family": "metal films on oxides and halides", "design": {"metal": "W(110)", "substrate": "KBr(110)"}, "interface": "W(110) on KBr(110) (rock salt structure)", "metal_structure": "bcc", "model": "A clean film on a clean face, at 0 K. It is strained to a common cell with at least six of its atoms to a layer, and never to a smaller one or a multiple of that, even where the two lattices match, so it usually meets the face at many different sites. The work of adhesion is the work to part them, or twice the metal's surface energy if that is less. The contact angle follows from it by the Young–Dupré equation.", "method": "r²SCAN+rVV10 with PAW at 450 eV, in the DFT code. The learned potential PET-MAD searched for the face's reconstruction and the film's placing, and DFT relaxed the lowest that it found, with the ceramic's lower half held and the film's outer layers rigid. There is no dipole correction. Each material's crystal and surface energy, and an insulator's band edges, were calculated once beforehand, and aren't among this design's timed runs.", "check_against_measurements": {"summary": "The work of adhesion was compared with published wetting, mostly read at second hand (Harding 1970, Ogino 1973, Li 1992, Gladkikh 2015, and others). Nearly all is of liquid drops, whose works were divided by 0.78, the median ratio of the liquids' measured tensions to the calculated surface energies. On 46 pairs, changes were 0.73 J/m² off, against 0.84 for predicting none, but changes of substrate alone were no better than predicting none, and Fe, Co and Ni on silica came out about 1 J/m² too low. So the least change is supported only for a change of metal. A single contact angle, fitted to all pairs, does better, at 0.60. Pairs that reacted in the laboratory were left out, though some are allowed here, such as Ti on MgO. The angle was not scored, and the height and the barrier are unchecked. Three pairs that were found later, on Y₂O₃ and BaTiO₃, were missed by 0.4 to 0.6 J/m², and leave those figures nearly as they are. Only 16 of the listed crystals were compared, so the rest are unchecked, as are films of Sb, Bi and compounds.", "properties": {"work of adhesion": {"bar": "missed, with an error in a change of 0.73 J/m² where at most 0.45 was allowed, and 73% of signs right where 80% were needed", "least_change_taken_as_resolved": "0.8 J/m²"}}, "failed": {"a work of adhesion's change between two substrates": "an error in a change of 0.68 J/m², against a bar of 0.45 and 0.60 for predicting no change"}}, "work_of_adhesion_J_per_m2": 0.54, "work_to_part_J_per_m2": 0.54, "work_to_part_before_sides_relax_J_per_m2": 0.66, "work_to_part_by_PET_MAD_J_per_m2": 0.27, "given_back_as_sides_relax_J_per_m2": {"film": 0.03, "ceramic": 0.09}, "contact_angle_degrees": 150, "metal_surface_energy_J_per_m2": 3.91, "ceramic_surface_energy_mean_of_both_faces_J_per_m2": 0.32, "first_layer_above_highest_ceramic_atom_angstrom": 2.51, "first_layer_to_nearest_ceramic_atom": {"W–Br": {"least_angstrom": 2.84, "mean_angstrom": 3.61, "film_atoms": 17, "film_atoms_near_the_least": 6, "near_means_within_angstrom": 0.35}, "W–K": {"least_angstrom": 3.37, "mean_angstrom": 3.94, "film_atoms": 17, "film_atoms_near_the_least": 6, "near_means_within_angstrom": 0.35}}, "in_the_top_angstrom_of_a_cell_of_the_bare_face": "1 Br and 1 K", "area_angstrom2": 120.9, "film_principal_strains": [0.003, 0.003], "angle_as_laid_between_film_shortest_in_plane_bond_and_face_shortest_repeat_degrees": 8.0, "k_mesh": [3, 3, 1], "electron_barrier_with_HSE06_edges_eV": 1.66, "ceramic_HSE06_gap_on_its_mesh_eV": 5.69, "barrier_range_over_the_middle_atoms_eV": 0.77, "barrier_definition": "The bulk's HSE06 conduction edge, lined up on the electrostatic potential at the slab's middle atoms, less the slab's r²SCAN+rVV10 Fermi level. The range is the span of those atoms' line-ups. That span is between single sites of a thin, relaxed slab, and isn't the mean's error. In 173 test designs the innermost atoms alone moved the mean by at most about 0.25 eV.", "bulk_HSE06_and_r2SCAN_edges_seconds_on_16_CPUs": 6, "crystals": ["KBr is indexed in Fm-3m, with a = 6.537 Å, as DFT relaxed it. It started from the Crystallography Open Database's entry 9008650, which PET-MAD relaxed first."], "structure_relaxed_by_PET_MAD": {"cell_angstrom": [[9.244, 6.537, 0.0], [-9.244, 6.537, 0.0], [0.0, 0.0, 27.711]], "elements": ["Br", "Br", "Br", "Br", "K", "K", "K", "K", "Br", "Br", "Br", "Br", "K", "K", "K", "K", "Br", "Br", "Br", "Br", "K", "K", "K", "K", "Br", "Br", "Br", "Br", "K", "K", "K", "K", "W", "W", "W", "W", "W", "W", "W", "W", "W", "W", "W", "W", "W", "W", "W", "W", "W", "W", "W", "W", "W", "W", "W", "W", "W", "W", "W", "W", "W", "W", "W", "W", "W", "W", "W", "W", "W", "W", "W", "W", "W", "W", "W", "W", "W", "W", "W", "W", "W", "W", "W", "W", "W", "W", "W", "W", "W", "W", "W", "W", "W", "W", "W", "W", "W", "W", "W", "W"], "positions_angstrom": [[-4.618, 9.803, 5.5], [0.005, 3.266, 5.5], [0.005, 9.803, 5.5], [-4.618, 3.266, 5.5], [-4.625, 6.532, 5.529], [-0.003, 13.068, 5.529], [-0.003, 6.532, 5.529], [4.619, 6.532, 5.529], [-2.311, 6.537, 7.754], [-6.933, 6.537, 7.754], [2.311, 6.537, 7.754], [6.933, 6.537, 7.754], [-2.311, 9.805, 7.754], [2.311, 3.268, 7.754], [2.311, 9.805, 7.754], [-2.311, 3.268, 7.754], [4.62, 3.256, 10.132], [0.003, 3.292, 10.114], [-0.0, 9.824, 10.087], [-4.621, 3.322, 10.138], [-4.627, 6.557, 10.14], [-0.023, 0.015, 10.105], [0.035, 6.562, 10.105], [4.623, 6.56, 10.211], [-2.714, 6.69, 13.116], [-6.696, 6.547, 13.128], [2.215, 6.658, 12.506], [7.036, 6.522, 12.489], [-2.266, 9.897, 12.374], [2.301, 3.415, 12.386], [2.267, 9.807, 12.383], [-2.28, 3.206, 12.387], [-5.214, 15.891, 15.599], [-1.94, 12.796, 15.466], [-2.508, 15.517, 15.631], [-3.022, 18.194, 15.537], [1.298, 9.716, 15.616], [0.753, 12.433, 15.553], [0.197, 15.12, 15.603], [-0.301, 17.794, 15.604], [-0.854, 20.475, 15.558], [3.493, 12.004, 15.548], [2.917, 14.715, 15.545], [2.406, 17.394, 15.632], [1.834, 20.114, 15.47], [5.644, 14.369, 15.54], [5.112, 17.018, 15.596], [-4.672, 13.188, 15.609], [-1.405, 10.116, 15.62], [-6.31, 14.724, 17.74], [-3.037, 11.651, 17.739], [-3.58, 14.326, 17.74], [-4.138, 17.038, 17.75], [0.229, 8.56, 17.738], [-0.332, 11.28, 17.737], [-0.869, 13.949, 17.736], [-1.419, 16.657, 17.754], [-1.96, 19.345, 17.737], [2.395, 10.886, 17.746], [1.856, 13.566, 17.737], [1.315, 16.256, 17.752], [0.766, 18.962, 17.738], [4.571, 13.187, 17.723], [4.036, 15.873, 17.75], [3.477, 18.585, 17.741], [6.745, 15.489, 17.745], [-5.221, 15.879, 19.976], [-1.958, 12.803, 19.976], [-2.502, 15.494, 19.976], [-3.046, 18.186, 19.976], [1.305, 9.727, 19.976], [0.761, 12.418, 19.976], [0.217, 15.11, 19.976], [-0.327, 17.801, 19.976], [-0.87, 20.493, 19.976], [3.48, 12.034, 19.976], [2.936, 14.725, 19.976], [2.392, 17.417, 19.976], [1.848, 20.108, 19.976], [5.655, 14.341, 19.976], [5.111, 17.032, 19.976], [-4.677, 13.187, 19.976], [-1.414, 10.111, 19.976], [-6.308, 14.725, 22.211], [-3.046, 11.649, 22.211], [-3.589, 14.341, 22.211], [-4.133, 17.032, 22.211], [0.217, 8.573, 22.211], [-0.327, 11.265, 22.211], [-0.87, 13.956, 22.211], [-1.414, 16.648, 22.211], [-1.958, 19.339, 22.211], [2.392, 10.88, 22.211], [1.848, 13.572, 22.211], [1.305, 16.263, 22.211], [0.761, 18.955, 22.211], [4.567, 13.187, 22.211], [4.023, 15.879, 22.211], [3.48, 18.57, 22.211], [6.742, 15.494, 22.211]]}, "structure_relaxed_by_DFT": {"cell_angstrom": [[9.244, 6.537, 0.0], [-9.244, 6.537, 0.0], [0.0, 0.0, 27.711]], "elements": ["Br", "Br", "Br", "Br", "K", "K", "K", "K", "Br", "Br", "Br", "Br", "K", "K", "K", "K", "Br", "Br", "Br", "Br", "K", "K", "K", "K", "Br", "Br", "Br", "Br", "K", "K", "K", "K", "W", "W", "W", "W", "W", "W", "W", "W", "W", "W", "W", "W", "W", "W", "W", "W", "W", "W", "W", "W", "W", "W", "W", "W", "W", "W", "W", "W", "W", "W", "W", "W", "W", "W", "W", "W", "W", "W", "W", "W", "W", "W", "W", "W", "W", "W", "W", "W", "W", "W", "W", "W", "W", "W", "W", "W", "W", "W", "W", "W", "W", "W", "W", "W", "W", "W", "W", "W"], "positions_angstrom": [[-4.618, 9.803, 5.5], [0.005, 3.266, 5.5], [0.005, 9.803, 5.5], [-4.618, 3.266, 5.5], [-4.625, 6.532, 5.529], [-0.003, 13.068, 5.529], [-0.003, 6.532, 5.529], [4.619, 6.532, 5.529], [-2.311, 6.537, 7.754], [-6.933, 6.537, 7.754], [2.311, 6.537, 7.754], [6.933, 6.537, 7.754], [-2.311, 9.805, 7.754], [2.311, 3.268, 7.754], [2.311, 9.805, 7.754], [-2.311, 3.268, 7.754], [4.614, 3.264, 10.11], [-0.006, 3.295, 10.107], [-0.004, 9.831, 10.099], [-4.627, 3.331, 10.109], [-4.643, 6.566, 10.185], [-0.013, 0.016, 10.153], [0.009, 6.574, 10.144], [4.618, 6.568, 10.254], [-2.833, 6.66, 13.031], [-6.618, 6.541, 13.051], [2.187, 6.665, 12.551], [7.041, 6.528, 12.547], [-2.314, 9.866, 12.347], [2.299, 3.397, 12.338], [2.302, 9.853, 12.349], [-2.323, 3.254, 12.34], [-5.216, 15.886, 15.575], [-1.955, 12.813, 15.45], [-2.493, 15.514, 15.609], [-3.021, 18.192, 15.522], [1.308, 9.715, 15.599], [0.743, 12.436, 15.563], [0.21, 15.127, 15.575], [-0.31, 17.784, 15.574], [-0.836, 20.473, 15.579], [3.485, 11.998, 15.531], [2.923, 14.713, 15.536], [2.393, 17.394, 15.606], [1.861, 20.092, 15.456], [5.658, 14.367, 15.524], [5.117, 17.018, 15.572], [-4.671, 13.184, 15.592], [-1.406, 10.116, 15.599], [-6.304, 14.719, 17.721], [-3.041, 11.649, 17.72], [-3.58, 14.329, 17.725], [-4.14, 17.035, 17.719], [0.235, 8.556, 17.714], [-0.336, 11.275, 17.714], [-0.869, 13.948, 17.722], [-1.414, 16.654, 17.728], [-1.956, 19.335, 17.716], [2.396, 10.878, 17.723], [1.853, 13.569, 17.717], [1.312, 16.253, 17.729], [0.77, 18.956, 17.725], [4.573, 13.183, 17.704], [4.039, 15.869, 17.716], [3.48, 18.574, 17.726], [6.746, 15.491, 17.723], [-5.217, 15.876, 19.96], [-1.954, 12.8, 19.96], [-2.498, 15.491, 19.96], [-3.042, 18.183, 19.96], [1.308, 9.724, 19.96], [0.765, 12.415, 19.96], [0.221, 15.107, 19.96], [-0.323, 17.798, 19.96], [-0.867, 20.49, 19.96], [3.484, 12.031, 19.96], [2.94, 14.722, 19.96], [2.396, 17.414, 19.96], [1.852, 20.105, 19.96], [5.659, 14.338, 19.96], [5.115, 17.029, 19.96], [-4.673, 13.184, 19.96], [-1.41, 10.108, 19.96], [-6.304, 14.722, 22.195], [-3.042, 11.646, 22.195], [-3.586, 14.338, 22.195], [-4.129, 17.029, 22.195], [0.221, 8.57, 22.195], [-0.323, 11.262, 22.195], [-0.867, 13.953, 22.195], [-1.41, 16.645, 22.195], [-1.954, 19.336, 22.195], [2.396, 10.877, 22.195], [1.852, 13.569, 22.195], [1.308, 16.26, 22.195], [0.765, 18.952, 22.195], [4.571, 13.184, 22.195], [4.027, 15.876, 22.195], [3.484, 18.567, 22.195], [6.746, 15.491, 22.195]]}, "notes_on_the_results": {"warnings": ["The ceramic's top, from which the height is taken, is at its highest Br, and 0.66 Å above the bare face's. Of the atoms in its outer 1 Å, 4 of 4 Br have risen by 0.16 to 0.68 Å. The rest have kept their heights within 0.1 Å."]}, "run_times": ["search of a film's placings with PET-MAD (100 atoms): 67 s on 16 vCPUs (AMD EPYC).", "r²SCAN+rVV10 relaxation of a slab, 5 runs (32 to 100 atoms): 26 to 262 s each on 16 vCPUs (AMD EPYC, Intel Xeon).", "r²SCAN+rVV10 levels of a slab (100 atoms): 128 s on 16 vCPUs (Intel Xeon)."]}